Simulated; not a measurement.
{"step": "SiCl3N(C(CH3)(NCH3))(CH3)* → SiCl2N(C(CH3)(NCH3))(CH3)* + Cl*", "face": "CoSi(100)", "about": "Part of a network of reactions for the thermal atomic layer deposition of CoSi on itself. The slab was cut from the crystal at rev-vdW-DF2's lattice (a = 4.419 Å), and is 7.5 Å thick, with its lowest 50% of atoms held and Co and Si outermost. In rev-vdW-DF2 it had the lowest surface energy, by only 1 to 3%, of 29 endings of 6 low-index faces that aren't polar, each in its smallest cell, at chemical potentials midway between those of the film's equilibria with its two neighbouring solids. In rev-vdW-DF2's tests of this slab with Cl, CO and an adatom, a finer k-mesh than the energies' moved an energy of adsorption by up to 0.008 eV (0.5%), a wider cell (where the site was the same) by 0.005 eV (0.3%), and more held layers by 0.01 eV (0.7%), where the percentages are of those energies' mean size. The clean slab has no moment in rev-vdW-DF2, but r²SCAN+rVV10 has a magnetic state that is 20 meV an atom lower, which isn't used.", "method": "Plane-wave PAW DFT in our DFT code. rev-vdW-DF2 made the structures and vibrations, from starts that learned potentials proposed, and r²SCAN+rVV10, optB88-vdW and RPBE are single points on those structures. optB88-vdW is close kin to rev-vdW-DF2, so their agreement shows little, and RPBE has no dispersion, so it binds large fragments too weakly. A star marks what is adsorbed. Each fragment is alone in its cell on a clean face, where a film that grows is crowded and rough. Energies are electronic, with no zero-point energy unless they say so. The slab is Co64Si64, with its lowest 64 atoms held, in a cell of 1.56 nm² by 25 Å, with a dipole correction. Its k-mesh is 2×2 shifted for structures and 2×2 shifted for energies, which are extrapolated from a Gaussian smearing of 0.2 eV. Each energy had a search for lower electronic states. rev-vdW-DF2's also tested for a magnet, and the other methods have spin only where it found one. Wavenumbers are with the slab held still, so by the reduced mass the stretch of a bond to one of its atoms is too low, by up to about half where that atom is much the lighter. Reactants and products are each at their lowest found, and apart, from runs that aren't among those timed here. For a metal complex that any cycle doses, a whole silane, H2, O2, O3 and N2O, that is only among the forms in which it lands from the gas. Free molecules and solids were relaxed in rev-vdW-DF2 too, in cells and meshes of their own, and each method has one cutoff for them and the slab. Atoms count as bonded within 1.22 times the sum of their covalent radii plus 0.1 Å, and hollows of different stacking aren't told apart.", "search": "The learned potential PET-MAD began 18 scans and 40 guesses with the bonds half made, and refined the lowest, which it also tried at 24 other places. Another learned potential climbed from 32 copies of the lowest tops. DFT tried 3 of the lowest paths, and a lower one may exist. Moves between sites and conformers are taken to be faster than the step. One calculator jumped between all these structures, which is the likely cause of any warning on its trajectory's energy.", "known_errors": ["Against 15 barriers of small molecules on Ru, Rh, Ir and NiAl, derived from measurements (three are those of functionals that match molecular beams, one of them RPBE), the mean absolute error was 0.41 eV (46% of the mean size) in rev-vdW-DF2, 0.50 (55%) in r²SCAN+rVV10, 0.35 (39%) in optB88-vdW and 0.16 (18%) in RPBE. On average rev-vdW-DF2 put the 7 from the gas 0.56 eV (77%) too low, the 5 splittings on the surface 0.29 eV (31%) too low and the 3 recombinations 0.28 eV (22%) too high. In rev-vdW-DF2, 29 differences between them of over 0.2 eV (0.87 on average) were 58% off, and 86% had the right sign. So rev-vdW-DF2 missed our pass mark (0.2 eV and 25%, with differences under 50% off and 85% right in sign). RPBE met it. Trends between faces are barely tested. No measured case had a halogen, a precursor or a large ligand, or was on Mo or a silicide.", "A random 162 steps were searched again on PET-MAD alone, about three times as hard and from another seed. In rev-vdW-DF2 its top was over 0.1 eV lower (about 14% of a typical barrier) in 24, and that much higher in 11. Only 10 of the lower ones were converged saddles that lead to the products, and those were at most 0.5 eV lower.", "As a test of the program alone, VASP made r²SCAN+rVV10 single points on the same structures for 1099 steps of smaller fragments without spin. Its barriers differed from our DFT code's by a mean 0.004 eV (0.6% of their mean size), and by at most 0.03."], "outcome": "The top is a saddle that was converged on DFT's forces, with a negative curvature along its mode. DFT relaxations from its two sides gave the structures before and after it. Those could stop at 0.05 eV/Å, so either may be a shelf and no true minimum. It's the highest point of a path of several stages, not all of which DFT followed. The reactants are still whole on both sides of this saddle, so it only changes how they're bound. A further search went on from there towards the products, and its top lies 0.94 eV lower in rev-vdW-DF2.", "top_above_the_reactants_eV": {"rev-vdW-DF2": 0.2, "r²SCAN+rVV10": 0.25, "optB88-vdW": 0.26, "RPBE": 0.38, "range": "0.18 eV, 66% of their mean size (0.06 eV without RPBE)"}, "top_above_the_free_molecule_eV": {"rev-vdW-DF2": -1.07, "r²SCAN+rVV10": -1.27, "optB88-vdW": -1.13, "RPBE": 1.0, "range": "2.27 eV, 203% of their mean size (0.20 eV without RPBE)", "signs": "differ, but only by RPBE's"}, "reaction_energy_eV": {"rev-vdW-DF2": -1.75, "r²SCAN+rVV10": -1.8, "optB88-vdW": -1.69, "RPBE": -1.68, "range": "0.12 eV, 7% of their mean size (0.11 eV without RPBE)", "signs": "agree"}, "rates": {"about": "By transition-state theory, at kT/h over the highest in free energy of the top and the two sides, with no tunnelling, diffusion or count of equivalent paths. Where two fragments meet, a constant is per site, and is to be multiplied by both coverages. The adsorbate's atoms vibrate harmonically on a rigid slab, with imaginary modes and those under 50 cm⁻¹ raised to that, which understates the entropy of what is loosely bound.", "°C": [200, 300, 400], "forward": {"rev-vdW-DF2_zero_point_change_to_the_top_eV": -0.02, "rev-vdW-DF2_prefactor_over_the_top_at_300_°C_per_s": "1.3e+12", "log10_rate_constant_per_s": {"rev-vdW-DF2": [10.2, 10.5, 10.8], "r²SCAN+rVV10": [9.7, 10.2, 10.5], "optB88-vdW": [9.5, 10.0, 10.3], "RPBE": [8.3, 8.9, 9.4], "range": [1.9, 1.6, 1.4], "range_without_RPBE": [0.7, 0.5, 0.5]}}, "backward": {"rev-vdW-DF2_zero_point_change_to_the_top_eV": -0.02, "rev-vdW-DF2_prefactor_over_the_top_at_300_°C_per_s": "6.1e+12", "log10_rate_constant_per_s": {"rev-vdW-DF2": [-7.9, -4.2, -1.7], "r²SCAN+rVV10": [-8.9, -5.1, -2.4], "optB88-vdW": [-7.8, -4.2, -1.7], "RPBE": [-9.0, -5.2, -2.5], "range": [1.2, 1.0, 0.8], "range_without_RPBE": [1.1, 0.9, 0.7]}}, "from_the_gas": {"about": "Of an ideal gas that is trapped at every collision, and then either leaves or takes this step, on 15 sites a nm².", "collisions_per_site_and_s_at_10_Pa": [5400.0, 5000.0, 4600.0], "log10_chance_per_collision": {"rev-vdW-DF2": [0.0, 0.0, -0.2], "r²SCAN+rVV10": [0.0, 0.0, 0.0], "optB88-vdW": [0.0, 0.0, -0.1], "RPBE": [-18.6, -16.6, -15.1], "range": [18.6, 16.6, 15.1], "range_without_RPBE": [0.0, 0.0, 0.2]}}}, "in_rev-vdW-DF2": {"apart": {"SiCl3N(C(CH3)(NCH3))(CH3)*": "N to 1 Co; Cl to 1 Co", "SiCl2N(C(CH3)(NCH3))(CH3)*": "N to 1 Co; N to 1 Si; Si to 1 Co and 1 Si", "Cl*": "Cl to 1 Co and 1 Si"}, "along_the_path": {"before": {"eV_against_the_top_on_the_structures_mesh": -0.2, "parting_Si16–Cl17_Å": 2.04, "bonded": "N to 1 Co; Cl to 1 Co"}, "top": {"eV_against_the_top_on_the_structures_mesh": 0.0, "parting_Si16–Cl17_Å": 2.14, "bonded": "N to 1 Co; Cl to 1 Co (×2)"}, "after": {"eV_against_the_top_on_the_structures_mesh": -1.01, "parting_Si16–Cl17_Å": 2.35, "bonded": "N to 1 Co; N to 1 Si; Si to 1 Co and 1 Si; Cl to 1 Co (×2)"}}, "at_the_top": {"bonds_to_the_slab_Å": {"N5–Co(s)": [1.97], "Cl17–Co(s)": [2.43], "Cl19–Co(s)": [2.39]}, "own_bonds_Å": {"C1–N5": 1.47, "N5–C6": 1.31, "C6–C7": 1.5, "C6–N11": 1.43, "N11–C12": 1.49, "N11–Si16": 1.75, "Si16–Cl17": 2.14, "Si16–Cl18": 2.09, "Si16–Cl19": 2.09}, "bader_charge_e": -0.16, "bader_charges_e": {"C1": 0.29, "N5": -1.08, "C6": 0.94, "C7": 0.01, "N11": -1.46, "C12": 0.28, "Si16": 2.71, "Cl17": -0.7, "Cl18": -0.73, "Cl19": -0.71}, "work_function_eV": {"clean": 4.79, "with_it": 3.98}, "d_band_centre_of_the_bonded_atoms_when_clean_eV": -1.05, "largest_move_of_a_slab_atom_Å": 0.19, "wavenumbers_cm-1": "110i 46 57 68 72 95 123 131 136 143 155 177 186 197 208 219 236 239 292 308 384 406 453 482 490 522 583 695 836 956 991 1022 1033 1075 1089 1114 1160 1222 1357 1375 1393 1404 1418 1423 1434 1439 1448 1522 2912 2919 2928 2988 2998 3009 3021 3041 3072", "structure_Å": "C1 0.00 0.00 2.57; H2 0.04 -0.24 3.64; H3 0.40 1.02 2.41; H4 0.64 -0.70 2.02; N5 -1.37 -0.11 2.04; C6 -2.31 0.31 2.85; C7 -2.02 1.06 4.12; H8 -1.19 1.75 3.99; H9 -1.76 0.35 4.93; H10 -2.90 1.62 4.47; N11 -3.66 -0.03 2.54; C12 -3.94 -1.48 2.73; H13 -3.12 -2.06 2.28; H14 -4.02 -1.72 3.80; H15 -4.87 -1.76 2.22; Si16 -5.03 1.05 2.76; Cl17 -6.91 0.17 2.26; Cl18 -5.45 1.18 4.81; Cl19 -4.37 3.01 2.40; Co(s) -1.47 -0.53 0.12; Co(s) -7.66 -0.47 0.04; Co(s) -4.62 2.58 0.07"}}, "notes": ["SiCl3N(C(CH3)(NCH3))(CH3)* is taken as it lands from the gas, with no full bond from its Si to the slab. A form with one may be much lower, and may be the one in which it lands on another face.", "Whatever has over nine atoms other than H is in a wider cell than the rest. Each energy is taken against its own cell's clean slab.", "In RPBE the reactant lies above the free molecule at this structure, so that method's rates here mean little."], "run_times": ["a search for a fragment's poses with the learned potential PET-MAD (147 atoms): 3,472 s on 16 vCPUs (Intel Xeon).", "a search for a step's saddles with the learned potential PET-MAD, 2 runs (147 atoms): 1,725 to 2,718 s each on 16 vCPUs (AMD EPYC).", "rev-vdW-DF2 search for a saddle and its ends in our DFT code, with the learned potential PET-MAD choosing the steps, 3 runs (147 atoms): 1,148 to 1,232 s each on 16 vCPUs (AMD EPYC, Intel Xeon).", "rev-vdW-DF2 relaxation of a slab in our DFT code (128 atoms): 64 s on 16 vCPUs (AMD EPYC).", "rev-vdW-DF2 single point on a slab in our DFT code, with a search for lower electronic states, 3 runs (128 to 147 atoms): 55 to 4,696 s each on 16 vCPUs (AMD EPYC, Intel Xeon).", "r²SCAN+rVV10 single point on a slab in our DFT code, with a search for lower electronic states, 2 runs (128 to 147 atoms): 196 to 284 s each on 16 vCPUs (AMD EPYC).", "optB88-vdW single point on a slab in our DFT code, with a search for lower electronic states, 2 runs (128 to 147 atoms): 63 to 111 s each on 16 vCPUs (AMD EPYC, Intel Xeon).", "RPBE single point on a slab in our DFT code, with a search for lower electronic states, 2 runs (128 to 147 atoms): 44 to 45 s each on 16 vCPUs (AMD EPYC).", "searches for saddles and their ends with a learned potential, and not DFT (147 atoms): 11 s on one shared H100.", "rev-vdW-DF2 force constants of an adsorbate by finite differences in our DFT code, 4 runs (147 atoms): 577 to 1,201 s each on 16 vCPUs (AMD EPYC)."]}